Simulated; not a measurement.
{"formula": "Tl3Sc3HfSe8", "space_group": "R-3m", "property": "Bader charges", "method": {"name": "r²SCAN+rVV10, with Bader's analysis of the density", "program": "our DFT code", "known_error": "In our tests on over 100 crystals, our DFT code's and VASP's mean charges of an element differed by 0.01 e in the median, and by about 0.3 e at most, in perchlorates, where our DFT code's match a calculation with all the electrons."}, "notes": ["A Bader charge is not an oxidation state: in a salt it's usually smaller, and in an alloy it also counts how the atoms share the space.", "Our own script averages the atoms' charges, and gives any maximum of the density on a bond between two like atoms of a non-metal or metalloid to those atoms.", "The values leave out spin–orbit coupling.", "The remaining notes are on the crystal's structure and ground state.", "Without spin–orbit coupling, a narrow gap in r²SCAN+rVV10 of a compound of Sb, Te, Hg or Tl can be too wide as well as too narrow."], "structure": {"cell": {"a": 7.756, "c": 23.201}, "sites": [["Tl", "9d", 0.5, 0, 0.5], ["Sc", "9e", 0.5, 0, 0], ["Hf", "3a", 0, 0, 0], ["Se", "6c", 0, 0, 0.2683], ["Se", "18h", 0.1653, 0.8347, 0.0654]], "relaxed_in": "r²SCAN+rVV10", "starting_structure": "a calculated one from the Alexandria database"}, "values": {"mean_charges_e": {"Tl": 0.6, "Sc": 1.8, "Hf": 2.11, "Se": -1.16}, "mean_basin_volumes_Å3": {"Tl": 30.0, "Sc": 10.7, "Hf": 13.3, "Se": 32.6}}, "ground_state": {"method": "r²SCAN+rVV10", "program": "our DFT code", "energy_above_hull_meV_per_atom": 0, "magnetic_order": "none"}, "run_times": {"this_property": ["Our DFT code, r²SCAN+rVV10 single point with Bader charges (15 atoms, 100 k-points): 64 s on 4 vCPUs (Intel Xeon)."]}}